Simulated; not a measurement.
{"formula": "Sr(OH)2", "space_group": "Pnma", "property": "relaxed structure and ground state", "method": {"name": "r²SCANh", "program": "dft", "in_general": "The crystal is relaxed with density functional theory in a plane-wave PAW code, using r²SCANh, a hybrid of r²SCAN with a tenth of exact exchange, with spin. DFT starts from a learned potential's guess (PET-MAD or PET-OMat) where that lies near the starting structure, and from the starting structure too where the guess goes far. A few collinear magnetic orders are tried wherever a moment survives, and the relaxation keeps the starting symmetry unless such an order lowers it. All this is at 0 K, for perfectly ordered crystals, without zero-point energy, spin–orbit coupling, a Hubbard U or long-range dispersion forces. Here r²SCAN relaxes each crystal first and searches its magnetic orders. r²SCANh then relaxes it again on a coarser k-mesh, and its energy is corrected to the usual mesh by the change that r²SCAN shows between the two. That leaves an error of about 2 meV per atom in an insulator, and up to 20 in a metal. Where both functionals give a crystal no moments and a gap of over 0.15 eV, and r²SCAN shows that the coarser mesh displaces its structure, that is corrected in the same way."}, "values": {"volume_Å3_per_atom": 11.59, "density_g_per_cm3": 3.48, "formation_energy_eV_per_atom": -1.981, "band_gap_eV": 5.68, "least_direct_gap_eV": 5.84, "magnetic_order": "none"}, "structure": {"cell": {"a": 9.825, "b": 3.91, "c": 6.035}, "sites": [["Sr", "4c", 0.1603, 0.25, 0.1015], ["O", "4c", 0.3733, 0.25, 0.8699], ["O", "4c", 0.3941, 0.25, 0.347], ["H", "4c", 0.4095, 0.25, 0.1887], ["H", "4c", 0.471, 0.25, 0.8717]], "relaxed_in": "r²SCANh", "starting_structure": "a calculated one from the Materials Project", "before_relaxation": {"space_group": "Pnma", "cell": {"a": 9.838, "b": 3.913, "c": 6.011}, "sites": [["Sr", "4c", 0.1595, 0.25, 0.1024], ["O", "4c", 0.3752, 0.25, 0.8731], ["O", "4c", 0.3937, 0.25, 0.3457], ["H", "4c", 0.4079, 0.25, 0.1849], ["H", "4c", 0.4735, 0.25, 0.8713]]}}, "notes_on_the_results": {"notes": ["Relaxed Sr(OH)₂: space group Pnma, 20 atoms in the primitive cell, 11.59 Å³ per atom, 3.48 g/cm³", "Neighbours: Sr has 7 O at 2.52 to 2.73 Å. O1 has 1 H at 0.96 Å and 3 Sr (1 at 2.52 and 2 at 2.56 Å). O2 has 1 H at 0.97 Å and 4 Sr (2 at 2.54, 1 at 2.63 and 1 at 2.73 Å). H1 has 1 O at 0.97 Å, and faces 1 O at 1.96 Å (O–H···O 161°). H2 has 1 O at 0.96 Å, and faces 2 O at 2.71 Å (O–H···O 119°). The shortest Sr–Sr distance is 3.90 Å.", "Formation energy: −1.981 eV per atom, from fcc Sr (space group Fm-3m, ferromagnetic in the lowest state that our search found in r²SCANh, unlike the real metal; the moments lower it by about 15 meV per atom), O₂ molecules and H₂ molecules.", "Magnetism: no moments.", "r²SCAN had relaxed the crystal to 11.63 Å³ per atom.", "Band gap (r²SCANh): 5.68 eV, indirect, from the zone-boundary point k = (0, 0, 0.5) to Γ. The least direct gap is 5.84 eV, at Γ. On this structure r²SCAN's gap is 4.80 eV, and its least direct gap is 4.96 eV. Here k is in the reciprocal axes of the conventional cell."]}, "run_times": {"this_calculation": ["r²SCAN single point, 4 runs (20 atoms): from 4 s (18 k-points) to 22 s (168 k-points) on 4 vCPUs, summing to 46 s.", "r²SCAN relaxation (20 atoms, 40 k-points, 6 steps): 13 s on 4 vCPUs (AMD EPYC).", "r²SCANh relaxation (20 atoms, 18 k-points, 5 steps): 25 s on 16 vCPUs (Intel Xeon).", "r²SCAN single point with band energies (20 atoms, 40 k-points, bands at 78 k-points): 6 s on 16 vCPUs (Intel Xeon).", "r²SCAN single point with band energies, 2 runs (20 atoms, 40 k-points): 5 s (bands at 7 k-points) and 6 s (bands at 15 k-points) on 4 vCPUs (AMD EPYC).", "r²SCANh single point with band energies (20 atoms, 30 k-points, bands at 2 k-points): 12 s on 16 vCPUs (AMD EPYC).", "Together these used 16 vCPU-minutes."]}}